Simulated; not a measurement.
{"formula": "Ba8Sr2Zn", "space_group": "Immm", "property": "orbital make-up of the electronic states", "method": {"name": "r²SCAN, with Löwdin's projections of the states", "program": "our DFT code", "known_error": "In our tests on 61 crystals, our DFT code and VASP agreed within 0.05 eV on a centre and 1 point on a share nine times in ten, but another choice of orbitals often changes a share by 10 to 60% of itself, and typically moves a centre by 0.1 eV, or by 0.3 for an early metal's d and 0.7 for a metal's p."}, "notes": ["Our DFT code projects the states on free atoms' orbitals, made orthogonal by Löwdin's method, and our own script averages over energy, so counts and shares are approximate.", "A shell's centre is the mean energy of the middle 80% of its filled states, over all its element's atoms, and its marks are the means around their 10% and 90% points. Its count includes its share of the bonds, so a formally empty shell has one too.", "In our tests against measurement (in arXiv:1505.05245 and arXiv:2007.11150), r²SCAN put the d states of Zn and Cd 1.6 to 3.2 eV too high.", "Energies are from the Fermi level, and states are counted down to −17 eV. A shell may have gaps between its marks, so its centre is a mean and needn't be a level. Weight in a distant band can pull a mark far out, and the centre too.", "Densities of states are of both spins, and are converged to about 5%, except beside narrow peaks and in dips. Those at the Fermi level are averaged over about 0.1 eV, so beside a steep edge they take in its tail.", "The rest of the states lies in shells that aren't named, such as most elements' outer s, or in no orbital, as between the atoms. Most metals' empty p shells aren't projected on, so their neighbours' counts and shares take in part of that weight.", "The empty d shells of Ba and Sr are projected on for the shares, and not for the counts.", "The d shells of Ba and Sr are wide enough to take in part of the neighbours' states, so their weight at the Fermi level can be too high.", "These states are calculated without spin–orbit coupling, which would split Ba 5p.", "The remaining notes are on the crystal's structure and ground state.", "r²SCAN can give a metal moments that are too large, or that the real one lacks, and can choose the wrong order."], "caution": "The crystal's structure or ground state is in some doubt; see the notes after the results.", "values": {"filled_shells": {"Ba 5p": {"electrons_per_atom": 6.0, "centre_eV": -14.76, "lower_mark_eV": -15.0, "upper_mark_eV": -14.6}, "Zn 3d": {"electrons_per_atom": 10.0, "centre_eV": -7.31, "lower_mark_eV": -7.4, "upper_mark_eV": -7.2}}, "states_at_the_fermi_level_per_eV_per_atom": 0.8, "mean_states_per_eV_per_atom_in_ranges_from_the_fermi_level": {"−1.5 to 0 eV": 0.96, "−0.3 to 0 eV": 0.66, "0 to 0.3 eV": 1.22, "0 to 1.5 eV": 1.71}, "shares_at_the_fermi_level_percent": {"Ba 5d": 69, "Sr 4d": 11, "the rest": 21}, "states_at_the_fermi_level_per_eV_per_atom_of_its_element": {"Ba 5d": 0.75, "Sr 4d": 0.47, "Zn 3d": 0.004}}, "structure": {"cell": {"a": 6.909, "b": 8.809, "c": 21.39}, "sites": [["Ba", "4g", 0, 0.2344, 0], ["Ba", "4i", 0, 0, 0.1945], ["Ba", "8l", 0, 0.2515, 0.3801], ["Sr", "4j", 0.5, 0, 0.3085], ["Zn", "2b", 0, 0.5, 0.5]], "relaxed_in": "r²SCAN", "starting_structure": "a calculated one from the Alexandria database"}, "ground_state": {"method": "r²SCAN", "program": "our DFT code", "energy_above_hull_meV_per_atom": 36, "magnetic_order": "ferromagnetic", "kind_of_order_is_decided_in_this_method": false}, "notes_on_the_results": {"notes": ["Within 1.5 eV of the Fermi level the density of states, per eV and atom and averaged over about 0.1 eV, is highest (2.13) at +1.35 eV. Within 1.5 eV of the Fermi level it is lowest (0.59) at the lower end of that range.", "The remaining notes are on the crystal's structure and ground state.", "The crystal's relaxation began in space group C2/m with 11 atoms in the primitive cell, and ended within 0.03 Å of the higher symmetry of space group Immm.", "The magnetic order is undecided, since no order with opposed spins was tried."]}, "run_times": {"this_property": ["Our DFT code, r²SCAN single point with density of states, 2 runs (11 atoms, 180 k-points, 800-point k-mesh for the density of states, spin-polarised): 24 to 26 min each on 16 vCPUs (AMD EPYC).", "Our DFT code, r²SCAN single point with density of states, 2 runs (11 atoms, 448 k-points, 800-point k-mesh for the density of states, spin-polarised): 11 min each on 32 vCPUs (AMD EPYC).", "Our DFT code, r²SCAN single point with density of states, with its SCF unconverged, 2 runs (11 atoms, 448 k-points, 800-point k-mesh for the density of states, spin-polarised): 11 to 12 min each on 16 vCPUs (AMD EPYC).", "Together these used 31 vCPU-hours.", "Of these, the runs added for the analysis of the shells (methods run: r²SCAN) used 16 vCPU-hours.", "Of these, the runs added for the analysis of the Fermi level (methods run: r²SCAN) used 15 vCPU-hours.", "A calculation may also rest on runs that weren't added for it."]}}